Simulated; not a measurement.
{"formula": "BaGa2As2", "space_group": "P2_1/c", "property": "lattice thermal conductivity", "of": {"temperature_K": 600}, "method": {"name": "the phonons' Boltzmann equation with three-phonon, four-phonon and isotope scattering, and wave-like tunnelling between branches, on forces from r²SCAN+rVV10", "program": "The DFT code, phono3py 4.13 and FourPhonon 1.3, with our own scripts for the force constants", "known_error": "In our test of r²SCAN near 300 K on 44 crystals that are bonded in three dimensions, it lay typically 13% above single crystals' measured values and 50% above polycrystals', and one in ten was off by a factor of 2."}, "notes": ["The conductivity is a mean over directions, for the perfect lattice as it is at 0 K, whether or not that survives to this temperature.", "The force constants were fitted to the forces in 70 randomly displaced supercells, with Born charges found by perturbation theory with r²SCAN.", "The strongest bonds set the cubic forces' share, which says little of a loosely held atom.", "The carriers' medians are weighted by the heat that each mode carries, and that of the free path needn't be the product of the other two. These medians follow whichever modes still carry the heat, so more scattering can raise them.", "Branches are counted from the lowest at each wavevector.", "The phonons' mesh has 441 wavevectors, and a listed mode's share of the heat is that of all its equivalent wavevectors together. The modes nearest Γ also stand for the longer waves that the mesh misses, so their shares, and those of the lowest frequencies, depend on the mesh.", "Tunnelling between branches is in the conductivity, and is left out of the shares of the heat and of the medians.", "An element's sites are numbered in the order in which the structure lists them.", "Wavevectors q are in the reciprocal axes of the conventional cell.", "The remaining notes are on the crystal's structure and ground state.", "The gap in r²SCAN+rVV10 is typically 20 to 30% too narrow, by our tests."], "caution": "The crystal's structure or ground state is in some doubt; see the notes after the results.", "structure": {"cell": {"a": 7.475, "b": 9.888, "c": 7.627, "beta": 115.39}, "sites": [["Ba", "4e", 0.0867, 0.1009, 0.2808], ["Ga", "4e", 0.4378, 0.0137, 0.7593], ["Ga", "4e", 0.4446, 0.7101, 0.8691], ["As", "4e", 0.2351, 0.6805, 0.0488], ["As", "4e", 0.2881, 0.1106, 0.9695]], "relaxed_in": "r²SCAN+rVV10", "starting_structure": "a measured one from the Crystallography Open Database"}, "values": {"conductivity_W_per_m_K": 1.2, "conductivity_by_axis_W_per_m_K": {"a": 1.1, "b": 1.2, "c": 1.5}, "principal_conductivities_W_per_m_K": [1.0, 1.2, 1.5], "isotopically_pure_conductivity_W_per_m_K": 1.3, "conductivity_in_100_nm_grains_W_per_m_K": 1.0, "conductivity_by_axis_within_one_100_nm_grain_W_per_m_K": {"a": 0.91, "b": 1.0, "c": 1.2}, "frequency_below_which_heat_is_carried_in_100_nm_grains_cm-1": {"50%": 39, "90%": 88}, "percent_of_heat_by_the_lowest_three_branches_in_100_nm_grains": 66, "lattice_thermal_diffusivity_mm2_per_s": 0.78, "isochoric_heat_capacity_MJ_per_m3_K": 1.61, "heat_carriers": {"median_free_path_nm": 17, "median_speed_km_per_s": 2.1, "median_lifetime_ps": 7.7, "percent_of_heat_capacity_that_carries_half_the_heat": 0.83}, "frequency_below_which_heat_is_carried_cm-1": {"50%": 34, "90%": 83}, "percent_of_heat_by_frequency_cm-1": {"0 to 20": 22, "20 to 40": 38, "40 to 60": 20, "60 to 80": 9, "80 to 100": 6, "100 to 120": 2, "over 120": 3}, "percent_of_heat_by_branch": {"1": 29, "2": 25, "3": 19, "4": 4, "5": 2, "6": 1, "7 to 60": 20}, "modes_that_carry_the_most_heat": [{"branch": 3, "at": "q = (0, 1/7, 0)", "equivalent_wavevectors": 2, "frequency_cm-1": 17, "speed_km_per_s": 3.5, "lifetime_ps": 34, "percent_of_heat": 2.1}, {"branch": 3, "at": "q = (1/9, 0, 0)", "equivalent_wavevectors": 2, "frequency_cm-1": 18, "speed_km_per_s": 3.3, "lifetime_ps": 32, "percent_of_heat": 2.1}, {"branch": 2, "at": "q = (1/9, 1/7, 0)", "equivalent_wavevectors": 4, "frequency_cm-1": 18, "speed_km_per_s": 3.2, "lifetime_ps": 20, "percent_of_heat": 2.1}, {"branch": 1, "at": "q = (1/9, 1/7, 0)", "equivalent_wavevectors": 4, "frequency_cm-1": 13, "speed_km_per_s": 1.8, "lifetime_ps": 62, "percent_of_heat": 2.0}, {"branch": 2, "at": "q = (1/9, 0, −1/7)", "equivalent_wavevectors": 2, "frequency_cm-1": 14, "speed_km_per_s": 2.2, "lifetime_ps": 60, "percent_of_heat": 2.0}, {"branch": 3, "at": "q = (0, 0, 1/7)", "equivalent_wavevectors": 2, "frequency_cm-1": 26, "speed_km_per_s": 3.7, "lifetime_ps": 19, "percent_of_heat": 1.8}, {"branch": 3, "at": "q = (1/9, 1/7, −1/7)", "equivalent_wavevectors": 4, "frequency_cm-1": 34, "speed_km_per_s": 4.0, "lifetime_ps": 10.0, "percent_of_heat": 1.8}, {"branch": 2, "at": "q = (0, 1/7, 1/7)", "equivalent_wavevectors": 4, "frequency_cm-1": 22, "speed_km_per_s": 3.2, "lifetime_ps": 15, "percent_of_heat": 1.7}], "heat_capacity_weighted_anharmonic_linewidth_percent_of_frequency": 3.1, "cubic_forces_at_classical_thermal_displacements_percent_of_harmonic": 28, "four_phonon_percent_of_heat_carrying_phonons_scattering": 9, "tunnelling_percent_of_conductivity": 16}, "ground_state": {"method": "r²SCAN+rVV10", "program": "dft", "energy_above_hull_meV_per_atom": 0, "magnetic_order": "none"}, "notes_on_the_results": {"notes": ["The direction of the lowest principal value lies 1° from the normal to b and c.", "The conductivity would be 9% higher without four-phonon scattering, and unchanged in the relaxation-time approximation.", "Our own correction for the longest sound waves, which phono3py's mesh samples poorly, gives 11% of the conductivity.", "The grains' walls are taken to scatter every phonon. The conductivity in grains includes 0.20 W/(m K) of tunnelling, which was calculated again with the walls' scattering added to the modes' widths. The values by axis within one grain include tunnelling.", "Tunnelling isn't calculated again for the mean values without four-phonon scattering and with one isotope of each element, but is held at 0.20 W/(m K).", "By the fitted force constants, the lowest optical mode at Γ is 42 cm⁻¹, with 51% of its kinetic energy on Ba, 33% on As (19% on As2 and 14% on As1) and 17% on Ga (13% on Ga2); and the lowest mode of the waves that double the cell, at q = (1/2, 0, 1/2), is 28 cm⁻¹, with 37% of its kinetic energy on As (22% on As2 and 15% on As1), 33% on Ba and 29% on Ga (16% on Ga1 and 14% on Ga2). Under 40 cm⁻¹ the fit can be off by tens of cm⁻¹, and can hide a weak instability. A mode can be low because its atoms are heavy, so these shares needn't show which atom is held most loosely.", "A separate calculation of its harmonic spectrum, by frozen waves, found no imaginary mode at its own wavevectors.", "The remaining notes are on the crystal's structure and ground state.", "Learned potentials relaxed some other structures of this formula and put them higher, and DFT didn't calculate them, so one may still be lower."]}, "run_times": {"this_property": ["Drawing of randomly displaced supercells: 2 s on 4 vCPUs (Intel Xeon).", "r²SCAN+rVV10 single point, 74 runs: from 13 s (60 atoms, 4 k-points) to 73 s (100 atoms, 6 k-points) on 16 vCPUs, summing to 41 min.", "r²SCAN DFPT permittivity and Born charges with their ground state (20 atoms, 45 k-points, 144-point k-mesh for the density and further k-points of its own for the field's response): 4.7 min on 16 vCPUs (AMD EPYC).", "phono3py and FourPhonon, phonon Boltzmann transport with three-phonon scattering and randomly sampled four-phonon processes, after a fit of force constants to given forces (20 atoms, 441 three-phonon q-points): 7.2 min on 16 vCPUs (Intel Xeon).", "Together these used 14 vCPU-hours."]}}